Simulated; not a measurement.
{"formula": "KLaAu2Sb2", "space_group": "P-3m1", "property": "band gap", "method": {"name": "HSE06, without phonons or spin–orbit coupling, but for the values that name the coupling", "program": "dft", "known_error": "In our tests HSE06 closed several narrow gaps, of up to 0.3 eV, and an optical one of 0.75 eV. A zero can also be false where the real crystal has a lower symmetry."}, "structure": {"cell": {"a": 4.681, "c": 9.055}, "sites": [["K", "1a", 0, 0, 0], ["La", "1b", 0, 0, 0.5], ["Au", "2d", "1/3", "2/3", 0.2856], ["Sb", "2d", "1/3", "2/3", 0.73]], "relaxed_in": "r²SCAN+rVV10", "starting_structure": "a calculated one from the Alexandria database"}, "values": {"band_gap_eV": 0.0, "band_gap_with_spin_orbit_eV": 0.0}, "ground_state": {"method": "r²SCAN+rVV10", "program": "dft", "energy_above_hull_meV_per_atom": 0, "band_gap_eV": 0.0, "band_gap_with_spin_orbit_eV": 0.0, "magnetic_order": "none"}, "notes_on_the_results": {"notes": ["The valence and conduction bands overlap, by at least 0.50 eV.", "When HSE06 is made self-consistent with spin–orbit coupling, any gap is still under 0.05 eV."]}, "run_times": {"this_property": ["HSE06 single point with band energies (6 atoms, 108 k-points, bands at 6 k-points): 23 s on 16 vCPUs (Intel Xeon).", "HSE06+SOC single point with band energies (6 atoms, 108 k-points, bands at 2 k-points): 3.5 min on 16 vCPUs (Intel Xeon).", "Together these used 63 vCPU-minutes."]}}